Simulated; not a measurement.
{"series": "Selective deposition: Mn(iPr-amd)₂ [bis(N,N'-diisopropylacetamidinato)manganese] on each surface", "what_changes": "the surface", "about": "These values are gathered from the members' own records, and the series may have further members that aren't given here. A pair of members is compared in the methods that have both. The methods disagree on it if two put it in opposite orders, each by more than any stated margin, and it's otherwise too close to tell if one is within that margin. Signs are counted likewise. A percentage is null where the mean size is within the margin. Agreement between methods doesn't show that they're right.", "quantities": [{"quantity": "the whole molecule's adsorption energy, in eV", "methods_and_checks": ["Plane-wave PAW DFT on slabs in the DFT code. Learned potentials proposed the structures, r²SCAN+rVV10 converged them, and any other method is a single point on those. Energies have no zero-point terms. The fastest of the searched reactions is taken for each member, by transition-state theory at 250 °C and 10 Pa, so its sort can change along the series. No rate can exceed the gas's collisions with a site. A star marks what is bound to the surface, and an amorphous face is one small patch, whose sites may not be typical. A product can fall back until its by-product leaves, or until a further step uses it up, which is assumed to take a second. An H atom that splits off an arriving molecule on a metal is assumed not to return. This method's transition states missed our check against measurements: r²SCAN+rVV10 put 18 of 19, mostly of small molecules on silicon and metals, lower against the gas than experiments do, and was off by 0.38 eV on average (76% of their mean size, or 3.7 decades in a rate at 250 °C), and rev-vdW-DF2 by 0.30 eV (59%). A second check judged r²SCAN+rVV10's mean errors by pass marks that we fixed beforehand. Its measurements are mostly of small molecules, and its desorptions mostly of weakly bound ones, near 200 K. The 55 free-energy barriers to desorption from metals were 22% off, mostly too high, which passes, but is no better than guessing one value for all (rev-vdW-DF2 was 30% off, mostly too low, and misses). Without Au and Ag r²SCAN+rVV10's error is 32%, which would miss. The 31 on bare oxides and graphite were 18% off, which passes (rev-vdW-DF2 was 29% off, and misses). The 20 prefactors of desorption were 1.5 decades off, mostly too high, which only just passes, but is no better than guessing one value for all. The 16 free-energy barriers to a first reaction on metals were 26% off, mostly too low, which misses (rev-vdW-DF2 was 26% off, mostly too low, and misses). The 14 free-energy barriers to a layer's decomposition on metals were 51% off, mostly too high, which misses, and is no better than guessing one value for all (rev-vdW-DF2 was 50% off, and misses). The worst was four times too high, in a perfect layer that left its fragments no free site, and 3 more layers gave no value. The 10 chances that a precursor reacts at a collision were 4.2 decades off, too high in 8, which misses, and is no better than guessing one value for all (rev-vdW-DF2 was 4.0 decades off, too high in 8, and misses). About half of those references are our estimates from the dose that saturates a face, whereas the calculation is for its best site. The 12 chances that H₂ or CH₄ reacts at a collision with a metal were 1.6 decades off, too high in 12, which passes (rev-vdW-DF2 was 1.0 decades off, too high in 10, and passes). The 43 full layers' densities were 27% off, which misses. On metals the outcome was right for 42 of 43 molecules that react on heating, and 18 of 27 that leave whole, which misses. Another 5 of its slowest cases hadn't ended. No rate was checked for a precursor of Mo, Ru or Hf, on a native oxide, or for any precursor on a layer. These are calculated steps on ideal slabs, and no forecast of whether or where a film grows, even where the methods agree. A rule that we built on such steps called 22 of 50 published cases of selective deposition rightly (44%), where always saying “no selectivity” gets 25."], "members": [{"member": "amorphous SiO₂ with 4.1 OH per nm²", "r²SCAN+rVV10": -1.78, "rev-vdW-DF2": -1.53, "optB88-vdW": -2.07, "HSE06-D3(BJ)": -1.9, "ωB97M-V": -1.85}, {"member": "amorphous Si₃N₄ with 4.3 NH₂ and 4.3 NH per nm²", "note": "Its cell is the wider one. The bound molecule has a bond far longer than in the gas (Mn–N, by 34%), so it's only loosely called whole.", "r²SCAN+rVV10": -1.34, "rev-vdW-DF2": -0.99, "optB88-vdW": -1.47, "HSE06-D3(BJ)": -1.52, "ωB97M-V": -1.61}, {"member": "bare Cu(111)", "note": "Its cell is the wider one. The bound molecule comes within 2.3 Å of its periodic image, so its energy includes that contact. The bound molecule has a bond far longer than in the gas (Mn–N, by 68%), so it's only loosely called whole. Its binding, and the barriers that count from it, are those of a molecule that has already opened or partly come apart.", "r²SCAN+rVV10": -2.41, "rev-vdW-DF2": -1.87, "optB88-vdW": -2.19}, {"member": "bare Ru(0001)", "note": "Its cell is the wider one. The bound molecule has a bond far longer than in the gas (Mn–N, by 55%), so it's only loosely called whole. Its binding, and the barriers that count from it, are those of a molecule that has already opened or partly come apart.", "r²SCAN+rVV10": -4.53, "rev-vdW-DF2": -4.06, "optB88-vdW": -4.02}, {"member": "methylated amorphous SiO₂ (a model of SiOCH), with 2.8 Si–CH₃ and 1.4 OH per nm²", "r²SCAN+rVV10": -1.1, "rev-vdW-DF2": -1.04, "optB88-vdW": -1.45, "HSE06-D3(BJ)": -1.23, "ωB97M-V": -1.18}]}, {"quantity": "the energy of the fastest reaction's top, from the reactants, in eV", "methods_and_checks": ["Plane-wave PAW DFT on slabs in the DFT code. Learned potentials proposed the structures, r²SCAN+rVV10 converged them, and any other method is a single point on those. Energies have no zero-point terms. The fastest of the searched reactions is taken for each member, by transition-state theory at 250 °C and 10 Pa, so its sort can change along the series. No rate can exceed the gas's collisions with a site. A star marks what is bound to the surface, and an amorphous face is one small patch, whose sites may not be typical. A product can fall back until its by-product leaves, or until a further step uses it up, which is assumed to take a second. An H atom that splits off an arriving molecule on a metal is assumed not to return. This method's transition states missed our check against measurements: r²SCAN+rVV10 put 18 of 19, mostly of small molecules on silicon and metals, lower against the gas than experiments do, and was off by 0.38 eV on average (76% of their mean size, or 3.7 decades in a rate at 250 °C), and rev-vdW-DF2 by 0.30 eV (59%). A second check judged r²SCAN+rVV10's mean errors by pass marks that we fixed beforehand. Its measurements are mostly of small molecules, and its desorptions mostly of weakly bound ones, near 200 K. The 55 free-energy barriers to desorption from metals were 22% off, mostly too high, which passes, but is no better than guessing one value for all (rev-vdW-DF2 was 30% off, mostly too low, and misses). Without Au and Ag r²SCAN+rVV10's error is 32%, which would miss. The 31 on bare oxides and graphite were 18% off, which passes (rev-vdW-DF2 was 29% off, and misses). The 20 prefactors of desorption were 1.5 decades off, mostly too high, which only just passes, but is no better than guessing one value for all. The 16 free-energy barriers to a first reaction on metals were 26% off, mostly too low, which misses (rev-vdW-DF2 was 26% off, mostly too low, and misses). The 14 free-energy barriers to a layer's decomposition on metals were 51% off, mostly too high, which misses, and is no better than guessing one value for all (rev-vdW-DF2 was 50% off, and misses). The worst was four times too high, in a perfect layer that left its fragments no free site, and 3 more layers gave no value. The 10 chances that a precursor reacts at a collision were 4.2 decades off, too high in 8, which misses, and is no better than guessing one value for all (rev-vdW-DF2 was 4.0 decades off, too high in 8, and misses). About half of those references are our estimates from the dose that saturates a face, whereas the calculation is for its best site. The 12 chances that H₂ or CH₄ reacts at a collision with a metal were 1.6 decades off, too high in 12, which passes (rev-vdW-DF2 was 1.0 decades off, too high in 10, and passes). The 43 full layers' densities were 27% off, which misses. On metals the outcome was right for 42 of 43 molecules that react on heating, and 18 of 27 that leave whole, which misses. Another 5 of its slowest cases hadn't ended. No rate was checked for a precursor of Mo, Ru or Hf, on a native oxide, or for any precursor on a layer. These are calculated steps on ideal slabs, and no forecast of whether or where a film grows, even where the methods agree. A rule that we built on such steps called 22 of 50 published cases of selective deposition rightly (44%), where always saying “no selectivity” gets 25."], "members": [{"member": "amorphous SiO₂ with 4.1 OH per nm²", "note": "O–H* + Mn(iPr-amd)₂ → O–Mn(iPr-amd)* + HiPr-amd. A path with no barrier was found."}, {"member": "amorphous Si₃N₄ with 4.3 NH₂ and 4.3 NH per nm²", "note": "N–H* + Mn(iPr-amd)₂ → N–Mn(iPr-amd)* + HiPr-amd. In r²SCAN+rVV10 its products lie 1.11 eV above that top, which can matter more to its rate. Its cell is the wider one. The bound molecule has a bond far longer than in the gas (Mn–N, by 34%), so it's only loosely called whole.", "r²SCAN+rVV10": -1.14, "rev-vdW-DF2": -0.86, "optB88-vdW": -1.29, "HSE06-D3(BJ)": -1.3, "ωB97M-V": -1.24}, {"member": "bare Cu(111)", "note": "Mn(iPr-amd)₂ → C₁₆H₃₃MnN₄* + H*, by C–H scission. Its cell is the wider one. The bound molecule comes within 2.3 Å of its periodic image, so its energy includes that contact. The bound molecule has a bond far longer than in the gas (Mn–N, by 68%), so it's only loosely called whole. Its binding, and the barriers that count from it, are those of a molecule that has already opened or partly come apart.", "rev-vdW-DF2": -0.75, "optB88-vdW": -1.07}, {"member": "bare Ru(0001)", "note": "Mn(iPr-amd)₂ → C₁₆H₃₃MnN₄* + H*, by C–H scission. Its cell is the wider one. The bound molecule has a bond far longer than in the gas (Mn–N, by 55%), so it's only loosely called whole. Its binding, and the barriers that count from it, are those of a molecule that has already opened or partly come apart.", "r²SCAN+rVV10": -4.16, "rev-vdW-DF2": -3.57, "optB88-vdW": -3.38}, {"member": "methylated amorphous SiO₂ (a model of SiOCH), with 2.8 Si–CH₃ and 1.4 OH per nm²", "note": "O–H* + Mn(iPr-amd)₂ → O–Mn(iPr-amd)* + HiPr-amd. A path with no barrier was found."}]}, {"quantity": "the fastest reaction's effective free-energy barrier G at 250 °C and 10 Pa, in eV, such that its rate for a site is (kT/h) exp(−G/kT)", "methods_and_checks": ["Plane-wave PAW DFT on slabs in the DFT code. Learned potentials proposed the structures, r²SCAN+rVV10 converged them, and any other method is a single point on those. Energies have no zero-point terms. The fastest of the searched reactions is taken for each member, by transition-state theory at 250 °C and 10 Pa, so its sort can change along the series. No rate can exceed the gas's collisions with a site. A star marks what is bound to the surface, and an amorphous face is one small patch, whose sites may not be typical. A product can fall back until its by-product leaves, or until a further step uses it up, which is assumed to take a second. An H atom that splits off an arriving molecule on a metal is assumed not to return. This method's transition states missed our check against measurements: r²SCAN+rVV10 put 18 of 19, mostly of small molecules on silicon and metals, lower against the gas than experiments do, and was off by 0.38 eV on average (76% of their mean size, or 3.7 decades in a rate at 250 °C), and rev-vdW-DF2 by 0.30 eV (59%). A second check judged r²SCAN+rVV10's mean errors by pass marks that we fixed beforehand. Its measurements are mostly of small molecules, and its desorptions mostly of weakly bound ones, near 200 K. The 55 free-energy barriers to desorption from metals were 22% off, mostly too high, which passes, but is no better than guessing one value for all (rev-vdW-DF2 was 30% off, mostly too low, and misses). Without Au and Ag r²SCAN+rVV10's error is 32%, which would miss. The 31 on bare oxides and graphite were 18% off, which passes (rev-vdW-DF2 was 29% off, and misses). The 20 prefactors of desorption were 1.5 decades off, mostly too high, which only just passes, but is no better than guessing one value for all. The 16 free-energy barriers to a first reaction on metals were 26% off, mostly too low, which misses (rev-vdW-DF2 was 26% off, mostly too low, and misses). The 14 free-energy barriers to a layer's decomposition on metals were 51% off, mostly too high, which misses, and is no better than guessing one value for all (rev-vdW-DF2 was 50% off, and misses). The worst was four times too high, in a perfect layer that left its fragments no free site, and 3 more layers gave no value. The 10 chances that a precursor reacts at a collision were 4.2 decades off, too high in 8, which misses, and is no better than guessing one value for all (rev-vdW-DF2 was 4.0 decades off, too high in 8, and misses). About half of those references are our estimates from the dose that saturates a face, whereas the calculation is for its best site. The 12 chances that H₂ or CH₄ reacts at a collision with a metal were 1.6 decades off, too high in 12, which passes (rev-vdW-DF2 was 1.0 decades off, too high in 10, and passes). The 43 full layers' densities were 27% off, which misses. On metals the outcome was right for 42 of 43 molecules that react on heating, and 18 of 27 that leave whole, which misses. Another 5 of its slowest cases hadn't ended. No rate was checked for a precursor of Mo, Ru or Hf, on a native oxide, or for any precursor on a layer. These are calculated steps on ideal slabs, and no forecast of whether or where a film grows, even where the methods agree. A rule that we built on such steps called 22 of 50 published cases of selective deposition rightly (44%), where always saying “no selectivity” gets 25."], "members": [{"member": "amorphous SiO₂ with 4.1 OH per nm²", "note": "O–H* + Mn(iPr-amd)₂ → O–Mn(iPr-amd)* + HiPr-amd. A path with no barrier was found. In r²SCAN+rVV10 that rate is 10^4.1 s⁻¹.", "r²SCAN+rVV10": 0.93, "rev-vdW-DF2": 0.93, "optB88-vdW": 0.93, "HSE06-D3(BJ)": 0.93, "ωB97M-V": 0.93}, {"member": "amorphous Si₃N₄ with 4.3 NH₂ and 4.3 NH per nm²", "note": "N–H* + Mn(iPr-amd)₂ → N–Mn(iPr-amd)* + HiPr-amd. In r²SCAN+rVV10 its products lie 1.11 eV above that top, which can matter more to its rate. In r²SCAN+rVV10 that rate is 10^2.8 s⁻¹. Its cell is the wider one. The bound molecule has a bond far longer than in the gas (Mn–N, by 34%), so it's only loosely called whole.", "r²SCAN+rVV10": 1.07, "rev-vdW-DF2": 1.2, "optB88-vdW": 1.05, "HSE06-D3(BJ)": 0.98, "ωB97M-V": 0.98}, {"member": "bare Cu(111)", "note": "Mn(iPr-amd)₂ → C₁₆H₃₃MnN₄* + H*, by C–H scission. In r²SCAN+rVV10 that rate is 10^4.1 s⁻¹. By r²SCAN+rVV10 at 250 °C its H could return within a second, so its rate holds only if that H is carried off. Even unreacted, the molecule stays bound for over a second. Its cell is the wider one. The bound molecule comes within 2.3 Å of its periodic image, so its energy includes that contact. The bound molecule has a bond far longer than in the gas (Mn–N, by 68%), so it's only loosely called whole. Its binding, and the barriers that count from it, are those of a molecule that has already opened or partly come apart.", "r²SCAN+rVV10": 0.93, "rev-vdW-DF2": 1.0, "optB88-vdW": 0.94}, {"member": "bare Ru(0001)", "note": "Mn(iPr-amd)₂ → C₁₆H₃₃MnN₄* + H*, by C–H scission. In r²SCAN+rVV10 that rate is 10^4.1 s⁻¹. Even unreacted, the molecule stays bound for over a second. Its cell is the wider one. The bound molecule has a bond far longer than in the gas (Mn–N, by 55%), so it's only loosely called whole. Its binding, and the barriers that count from it, are those of a molecule that has already opened or partly come apart.", "r²SCAN+rVV10": 0.93, "rev-vdW-DF2": 0.93, "optB88-vdW": 0.93}, {"member": "methylated amorphous SiO₂ (a model of SiOCH), with 2.8 Si–CH₃ and 1.4 OH per nm²", "note": "O–H* + Mn(iPr-amd)₂ → O–Mn(iPr-amd)* + HiPr-amd. A path with no barrier was found. In r²SCAN+rVV10 that rate is 10^4.1 s⁻¹.", "r²SCAN+rVV10": 0.93, "rev-vdW-DF2": 0.93, "optB88-vdW": 0.93, "HSE06-D3(BJ)": 0.93, "ωB97M-V": 0.93}]}, {"quantity": "the fastest reaction's barrier from the bound molecule, in eV", "methods_and_checks": ["Plane-wave PAW DFT on slabs in the DFT code. Learned potentials proposed the structures, r²SCAN+rVV10 converged them, and any other method is a single point on those. Energies have no zero-point terms. The fastest of the searched reactions is taken for each member, by transition-state theory at 250 °C and 10 Pa, so its sort can change along the series. No rate can exceed the gas's collisions with a site. A star marks what is bound to the surface, and an amorphous face is one small patch, whose sites may not be typical. A product can fall back until its by-product leaves, or until a further step uses it up, which is assumed to take a second. An H atom that splits off an arriving molecule on a metal is assumed not to return. This method's transition states missed our check against measurements: r²SCAN+rVV10 put 18 of 19, mostly of small molecules on silicon and metals, lower against the gas than experiments do, and was off by 0.38 eV on average (76% of their mean size, or 3.7 decades in a rate at 250 °C), and rev-vdW-DF2 by 0.30 eV (59%). A second check judged r²SCAN+rVV10's mean errors by pass marks that we fixed beforehand. Its measurements are mostly of small molecules, and its desorptions mostly of weakly bound ones, near 200 K. The 55 free-energy barriers to desorption from metals were 22% off, mostly too high, which passes, but is no better than guessing one value for all (rev-vdW-DF2 was 30% off, mostly too low, and misses). Without Au and Ag r²SCAN+rVV10's error is 32%, which would miss. The 31 on bare oxides and graphite were 18% off, which passes (rev-vdW-DF2 was 29% off, and misses). The 20 prefactors of desorption were 1.5 decades off, mostly too high, which only just passes, but is no better than guessing one value for all. The 16 free-energy barriers to a first reaction on metals were 26% off, mostly too low, which misses (rev-vdW-DF2 was 26% off, mostly too low, and misses). The 14 free-energy barriers to a layer's decomposition on metals were 51% off, mostly too high, which misses, and is no better than guessing one value for all (rev-vdW-DF2 was 50% off, and misses). The worst was four times too high, in a perfect layer that left its fragments no free site, and 3 more layers gave no value. The 10 chances that a precursor reacts at a collision were 4.2 decades off, too high in 8, which misses, and is no better than guessing one value for all (rev-vdW-DF2 was 4.0 decades off, too high in 8, and misses). About half of those references are our estimates from the dose that saturates a face, whereas the calculation is for its best site. The 12 chances that H₂ or CH₄ reacts at a collision with a metal were 1.6 decades off, too high in 12, which passes (rev-vdW-DF2 was 1.0 decades off, too high in 10, and passes). The 43 full layers' densities were 27% off, which misses. On metals the outcome was right for 42 of 43 molecules that react on heating, and 18 of 27 that leave whole, which misses. Another 5 of its slowest cases hadn't ended. No rate was checked for a precursor of Mo, Ru or Hf, on a native oxide, or for any precursor on a layer. These are calculated steps on ideal slabs, and no forecast of whether or where a film grows, even where the methods agree. A rule that we built on such steps called 22 of 50 published cases of selective deposition rightly (44%), where always saying “no selectivity” gets 25."], "members": [{"member": "amorphous Si₃N₄ with 4.3 NH₂ and 4.3 NH per nm²", "note": "N–H* + Mn(iPr-amd)₂ → N–Mn(iPr-amd)* + HiPr-amd. In r²SCAN+rVV10 its products lie 1.11 eV above that top, which can matter more to its rate. Its cell is the wider one. The bound molecule has a bond far longer than in the gas (Mn–N, by 34%), so it's only loosely called whole.", "r²SCAN+rVV10": 0.2, "rev-vdW-DF2": 0.13, "optB88-vdW": 0.18, "HSE06-D3(BJ)": 0.22, "ωB97M-V": 0.37}, {"member": "bare Cu(111)", "note": "Mn(iPr-amd)₂ → C₁₆H₃₃MnN₄* + H*, by C–H scission. Its cell is the wider one. The bound molecule comes within 2.3 Å of its periodic image, so its energy includes that contact. The bound molecule has a bond far longer than in the gas (Mn–N, by 68%), so it's only loosely called whole. Its binding, and the barriers that count from it, are those of a molecule that has already opened or partly come apart.", "rev-vdW-DF2": 1.11, "optB88-vdW": 1.12}, {"member": "bare Ru(0001)", "note": "Mn(iPr-amd)₂ → C₁₆H₃₃MnN₄* + H*, by C–H scission. Its cell is the wider one. The bound molecule has a bond far longer than in the gas (Mn–N, by 55%), so it's only loosely called whole. Its binding, and the barriers that count from it, are those of a molecule that has already opened or partly come apart.", "r²SCAN+rVV10": 0.37, "rev-vdW-DF2": 0.48, "optB88-vdW": 0.64}]}]}